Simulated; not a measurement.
{"series": "The residual resistivity of ZrSi2 (C49) with vacancies on sites of Zr", "what_changes": "their number", "about": "These values are gathered from the members' own records, and the series may have further members that aren't given here. A pair of members is compared in the methods that have both. The methods disagree on it if two put it in opposite orders, each by more than any stated margin, and it's otherwise too close to tell if one is within that margin. Signs are counted likewise. A percentage is null where the mean size is within the margin. Agreement between methods doesn't show that they're right.", "quantities": [{"quantity": "the residual resistivity, in µΩ·cm", "methods_and_checks": ["The Kubo–Greenwood formula on plane-wave DFT in VASP, with our own extrapolation from an added scattering rate η to none, in three random supercells of about 200 sites, with their atoms at rest after relaxations by a learned potential and then PBEsol. The cells' scatter leaves a value unsure by several per cent or more, in all the methods alike, so close members' order is unsure. We didn't calculate whether a crystal would hold so much disorder. We compared about 680 of our results with about 3 defects for each 100 sites, in PBEsol, with the dilute limit by another method and program, which they needn't match exactly. In hosts with ample carriers, about 530 defects with no spin gave a median of 0.99 times that limit, with four fifths between 0.78 and 1.22 times, and all between 0.3 and 2.5. Another 70 weak scatterers, whose limit is under 5 µΩ·cm, gave 0.8 to 2.3 times, and 34 that were run with spin 0.2 to 1.9. In semimetals and other hosts with few carriers, 46 gave 0.1 to 3.3 times. That leaves out the cases that we call unresolved and ten whose guests lay in another place, and no larger amount was compared. The functionals share these errors, so their spread is no bound on them. This method narrowly passed its lab check on crystals. r²SCAN (or PBEsol, for three with moments) was off by a factor of 1.32 on average, where our limit for passing is 1.35, against the measured residual resistivities of 21 crystals with 2 to 26% of vacancies or solutes. It gave 0.6 to 1.3 times the measured value, but 3.5 times for one nitride whose perfect crystal is unstable. It put in the right order all ten pairs that differ only in amount, and whose measured values differ by over 20%. None had interstitials or exchanged atoms, and none was of NiAl, TiN, Ru, Mo, Rh or Ir."], "members": [{"member": "2.9 for each 100 of all its sites, which is 9% of its Zr sites", "r²SCAN": 122.0, "PBEsol": 122.0, "LDA": 124.0}, {"member": "5.9 for each 100 of all its sites, which is 18% of its Zr sites", "r²SCAN": 142.0, "PBEsol": 146.0, "LDA": 147.0}, {"member": "11.8 for each 100 of all its sites, which is 35% of its Zr sites", "note": "In the relaxation up to 15 of a cell's atoms on sites moved by over 0.6 Å, so many of its defects may have changed their form, and the name says only how they began. A cell changed its shape by 3%, which a film's surroundings might not allow.", "r²SCAN": 158.0, "PBEsol": 155.0, "LDA": 155.0}], "agreement": {"margin": 2.0, "all methods": {"on_each_member's_sign": {"agree": 3, "disagree": 0}, "on_each_pair's_order": {"agree": 3, "disagree": 0}}, "PBEsol against r²SCAN": {"on_each_member's_sign": {"agree": 3, "disagree": 0}, "on_each_pair's_order": {"agree": 3, "disagree": 0}, "mean_difference": 0.333, "mean_absolute_difference_as_percent_of_the_mean_size": 1.7, "mean_absolute_difference_in_changes_between_members_as_percent_of_their_mean_size": 19.4}, "LDA against r²SCAN": {"on_each_member's_sign": {"agree": 3, "disagree": 0}, "on_each_pair's_order": {"agree": 3, "disagree": 0}, "mean_difference": 1.33, "mean_absolute_difference_as_percent_of_the_mean_size": 2.4, "mean_absolute_difference_in_changes_between_members_as_percent_of_their_mean_size": 22.2}}}]}